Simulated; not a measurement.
{"formula": "CsLa3CCl6", "space_group": "C2/m", "property": "electric field gradients and quadrupole couplings", "method": {"name": "r²SCAN+rVV10", "program": "dft", "known_error": "In our tests on 74 crystals, 83 quadrupole couplings of various elements lay typically 10% from the measured ones, and within 25% four times in five, though small ones can be far off."}, "notes": ["The gradients are for atoms at rest. Vzz is the tensor's principal value of largest size. A coupling is the size of eQVzz/h, for the isotope's tabulated quadrupole moment Q (Stone, IAEA, INDC(NDS)-0833, 2021). A site's number counts its element's sites in the structure's order."], "caution": "Some of these results are doubtful; see the notes after them.", "structure": {"cell": {"a": 8.663, "b": 17.023, "c": 8.808, "beta": 91.96}, "sites": [["Cs", "4g", 0, 0.1588, 0], ["La", "4h", 0, 0.3203, 0.5], ["La", "4i", 0.2236, 0, 0.5808], ["La", "4i", 0.4123, 0, 0.2236], ["C", "4h", 0, 0.4581, 0.5], ["Cl", "4i", 0.0888, 0, 0.277], ["Cl", "4i", 0.2837, 0, 0.9028], ["Cl", "8j", 0.1112, 0.3331, 0.8164], ["Cl", "8j", 0.184, 0.1677, 0.6054]], "relaxed_in": "r²SCAN+rVV10", "starting_structure": "a guess, made by putting other elements into another crystal's structure, and relaxing or resizing it with learned potentials"}, "values": {"sites": {"Cs": {"Vzz_1e21_V_per_m2": -1.91, "asymmetry": 0.5, "isotope": "133Cs", "quadrupole_coupling_size_MHz": 0.158, "highest_NQR_line_MHz": 0.033}, "La1": {"Vzz_1e21_V_per_m2": -9.95, "asymmetry": 0.53, "isotope": "139La", "quadrupole_coupling_size_MHz": 49.5, "highest_NQR_line_MHz": 10.3}, "La2": {"Vzz_1e21_V_per_m2": -8.62, "asymmetry": 0.56, "isotope": "139La", "quadrupole_coupling_size_MHz": 42.9, "highest_NQR_line_MHz": 8.9}, "La3": {"Vzz_1e21_V_per_m2": 7.76, "asymmetry": 0.88, "isotope": "139La", "quadrupole_coupling_size_MHz": 38.7, "highest_NQR_line_MHz": 7.59}, "C": {"Vzz_1e21_V_per_m2": -1.78, "asymmetry": 0.16}, "Cl1": {"Vzz_1e21_V_per_m2": -2.28, "asymmetry": 0.85, "Vzz_axis": "along b", "isotope": "35Cl", "quadrupole_coupling_size_MHz": 4.5, "highest_NQR_line_MHz": 2.51}, "Cl2": {"Vzz_1e21_V_per_m2": -2.44, "asymmetry": 0.99, "isotope": "35Cl", "quadrupole_coupling_size_MHz": 4.83, "highest_NQR_line_MHz": 2.78}, "Cl3": {"Vzz_1e21_V_per_m2": -2.07, "asymmetry": 0.36, "Vzz_axis": "at 71° to its shortest bond (to La)", "isotope": "35Cl", "quadrupole_coupling_size_MHz": 4.09, "highest_NQR_line_MHz": 2.09}, "Cl4": {"Vzz_1e21_V_per_m2": -2.51, "asymmetry": 0.69, "Vzz_axis": "at 69° to its shortest bond (to La)", "isotope": "35Cl", "quadrupole_coupling_size_MHz": 4.95, "highest_NQR_line_MHz": 2.67}}}, "ground_state": {"method": "r²SCAN+rVV10", "program": "dft", "energy_above_hull_meV_per_atom": 0, "magnetic_order": "none"}, "notes_on_the_results": {"notes": ["By Löwdin's projections, Cl1's p orbital along the axis of Vzz holds 1.85 electrons, and the two across it 1.77 each on average; Cl2's p orbital along the axis of Vzz holds 1.86 electrons, and the two across it 1.78 each on average; Cl4's p orbital along the axis of Vzz holds 1.87 electrons, and the two across it 1.80 each on average. These counts move charge from anions to cations, so they compare only between sites with like neighbours, and to about 0.03 electron. In our tests an imbalance of under 0.2 electron followed the gradient poorly.", "Where the asymmetry is near 1, Vzz's sign and axis say little.", "The remaining notes are on the crystal's structure and ground state.", "The crystal's relaxation began in space group P-1 with 22 atoms in the primitive cell, and ended within 0.03 Å of the higher symmetry of space group C2/m.", "In r²SCAN+rVV10, a gap as narrow as this crystal's is often half the real one, or less."]}, "run_times": {"this_property": ["r²SCAN+rVV10 single point with electric field gradients (22 atoms, 72 k-points): 38 s on 16 vCPUs (Intel Xeon).", "r²SCAN+rVV10 single point (22 atoms, 72 k-points): 75 s on 16 vCPUs (Intel Xeon).", "Together these used 30 vCPU-minutes."]}}